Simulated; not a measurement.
{"formula": "Rb5CuO2Te", "space_group": "P4/mmm", "property": "band gap", "method": {"name": "HSE06, without phonons or spin–orbit coupling, but for the values that name the coupling", "program": "dft", "known_error": "In our tests on 80 compounds of Cu or Ag, HSE06 missed the measured gap by 0.35 eV on average, and was usually too narrow."}, "notes": ["The change that spin–orbit coupling makes to the gap is from HSE06 made self-consistent with it."], "structure": {"cell": {"a": 5.614, "c": 9.153}, "sites": [["Rb", "1a", 0, 0, 0], ["Rb", "4i", 0, 0.5, 0.2701], ["Cu", "1b", 0, 0, 0.5], ["O", "2g", 0, 0, 0.3052], ["Te", "1c", 0.5, 0.5, 0]], "relaxed_in": "r²SCAN+rVV10", "starting_structure": "a calculated one from the Alexandria database"}, "values": {"band_gap_eV": 2.19, "gap_type": "indirect", "valence_top_at": "Z", "conduction_bottom_at": "Γ", "least_direct_gap_eV": 2.22, "least_direct_gap_at": "Γ", "band_gap_with_spin_orbit_eV": 2.16, "least_direct_gap_with_spin_orbit_eV": 2.19}, "ground_state": {"method": "r²SCAN+rVV10", "program": "dft", "energy_above_hull_meV_per_atom": 0, "band_gap_eV": 1.01, "band_gap_with_spin_orbit_eV": 0.98, "magnetic_order": "none"}, "run_times": {"this_property": ["HSE06 single point with band energies (9 atoms, 75 k-points, bands at 6 k-points): 36 s on 16 vCPUs (Intel Xeon).", "HSE06 single point (9 atoms, 18 k-points): 7 s on 16 vCPUs (AMD EPYC).", "HSE06+SOC single point (9 atoms, 18 k-points): 59 s on 16 vCPUs (Intel Xeon).", "Together these used 27 vCPU-minutes."]}}